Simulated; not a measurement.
{"formula": "CaGdPt2", "space_group": "P4/mmm", "property": "magnetic ground state among collinear orders", "method": {"name": "r²SCAN", "program": "dft", "known_error": "On compounds whose moments are Gd's in our tests, it told rightly whether a magnet has a net moment or is an antiferromagnet in 74 of 88, and gave a net moment to 14 of the 68 antiferromagnets. Its competing phases and elements may have used any of our builds. Put on one zero, their energies agreed within 0.13 meV per atom in nine of ten, but about one magnetic run in fifty ended in another state."}, "notes": ["The moments are spins alone, and a site's is that within a sphere whose radius is about 0.4 of its atom's shortest bond.", "The values with spin–orbit coupling rest on a further run, with no atom moved and the spins started along c. All the others leave it out.", "r²SCAN can choose the wrong magnetic order in a metal."], "caution": "Some of these results are doubtful; see the notes after them.", "structure": {"cell": {"a": 3.499, "c": 7.014}, "sites": [["Ca", "1a", 0, 0, 0], ["Gd", "1b", 0, 0, 0.5], ["Pt", "2h", 0.5, 0.5, 0.2657]], "relaxed_in": "r²SCAN", "starting_structure": "a calculated one from the Alexandria database"}, "values": {"magnetic_order": "antiferromagnetic", "kind_of_order_is_decided_in_this_method": false, "net_moment_μB_per_formula_unit": 0.0, "site_moments_μB": {"Gd": [7.04, -7.04], "Pt": [0.03, -0.03]}, "with_spin_orbit": {"sizes_of_spin_moments_μB": {"Gd": 7.02}}, "without_it_on_the_same_k_points": {"sizes_of_spin_moments_μB": {"Gd": 7.05}}, "list_of_orders": [{"order": "the ground state's order (spins opposed in none of the Gd–Gd pairs at 3.50 Å, none at 7.00 Å and half at 7.01 Å)", "energy_meV_per_magnetic_atom": -2.0}, {"order": "spins opposed in none of the Gd–Gd pairs at 3.50 Å, none at 7.00 Å and all at 7.01 Å", "energy_meV_per_magnetic_atom": -0.4}, {"order": "parallel spins", "energy_meV_per_magnetic_atom": 0}, {"order": "spins opposed in half of the Gd–Gd pairs at 3.50 Å, all at 7.00 Å and all at 7.01 Å", "energy_meV_per_magnetic_atom": 2.5}, {"order": "spins opposed in all of the Gd–Gd pairs at 3.50 Å, none at 7.00 Å and all at 7.01 Å", "energy_meV_per_magnetic_atom": 4.1}]}, "ground_state": {"method": "r²SCAN", "program": "dft", "energy_above_hull_meV_per_atom": 33}, "notes_on_the_results": {"notes": ["By their coarse meshes of k-points, the list's energies can be several meV off.", "The crystal lies 33 meV per atom above another structure of this formula, one built by analogy with a form of GdLuPt₂, in space group Pmn2_1.", "The magnetic order is undecided, since the lowest states are too close to rank with confidence. One of them has a net moment of 7.2 μB per formula unit, and the values are for another. Spins are parallel out to 7.00 Å, and opposed in half of the Gd–Gd pairs at 7.01 Å and in 1/4 at 7.83 Å. The spins form (001) layers 7.0 Å apart, two up and two down.", "This is the lowest state found from eight collinear starts. The list's distances and energies, per Gd, are from rougher runs with fewer k-points, on the structure relaxed from parallel spins. With the full k-points, and relaxed only where that promised a gain, this state lies 1.0 meV per Gd below parallel spins. Relaxing this order promised next to no gain, so its structure is the one to which the parallel start relaxed. The list leaves out further states, from +4.3 up."]}}